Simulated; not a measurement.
{"series": "Ions by the loss of tBu from B(tBu)X2, in the gas", "what_changes": "the ligand X", "about": "These values are gathered from the members' own records, and the series may have further members that aren't given here. A pair of members is compared in the methods that have both. The methods disagree on it if two put it in opposite orders, each by more than any stated margin, and it's otherwise too close to tell if one is within that margin. Signs are counted likewise. A percentage is null where the mean size is within the margin. Agreement between methods doesn't show that they're right.", "quantities": [{"quantity": "the threshold at 0 K of dissociative attachment, with the electron on what is lost, in eV", "methods_and_checks": ["A threshold is the least energy that an electron has to bring for the parts at rest, with no barrier or resonance calculated, and a negative one means that the step gives out energy. Single points in PySCF, in a triple-zeta basis with diffuse functions (quadruple zeta for CCSD(T)), on ωB97X-D3(BJ) structures, with a shared spin–orbit shift and, unless the value is vertical, zero-point energy. A member may never have been made. Each ion has the lowest form that any start reached. Other isomers weren't searched for, and may lie lower. Thresholds of attachment aren't checked against measurements."], "members": [{"member": "e⁻ + BH2(tBu) → BH2 + tBu⁻ (X = H)", "ωB97M-V": 4.25, "PBE0-D3(BJ)": 4.13, "r²SCAN-D4": 3.92, "B2GP-PLYP-D3(BJ)": 4.12, "CCSD(T)": 4.11}, {"member": "e⁻ + BMe2(tBu) → BMe2 + tBu⁻ (X = Me)", "ωB97M-V": 4.16, "PBE0-D3(BJ)": 3.98, "r²SCAN-D4": 3.76, "B2GP-PLYP-D3(BJ)": 4.03, "CCSD(T)": 4.05}, {"member": "e⁻ + B(tBu)Cl2 → BCl2 + tBu⁻ (X = Cl)", "ωB97M-V": 4.33, "PBE0-D3(BJ)": 4.14, "r²SCAN-D4": 3.89, "B2GP-PLYP-D3(BJ)": 4.21, "CCSD(T)": 4.19}], "agreement": {"margin": 0.05, "all methods": {"on_each_member's_sign": {"agree": 3, "disagree": 0}, "on_each_pair's_order": {"agree": 2, "disagree": 0, "too_close_to_tell": 1}}, "PBE0-D3(BJ) against ωB97M-V": {"on_each_member's_sign": {"agree": 3, "disagree": 0}, "on_each_pair's_order": {"agree": 2, "disagree": 0, "too_close_to_tell": 1}, "mean_difference": -0.163, "mean_absolute_difference_as_percent_of_the_mean_size": 3.8, "mean_absolute_difference_in_changes_between_members_as_percent_of_their_mean_size": 41.2}, "r²SCAN-D4 against ωB97M-V": {"on_each_member's_sign": {"agree": 3, "disagree": 0}, "on_each_pair's_order": {"agree": 2, "disagree": 0, "too_close_to_tell": 1}, "mean_difference": -0.39, "mean_absolute_difference_as_percent_of_the_mean_size": 9.2, "mean_absolute_difference_in_changes_between_members_as_percent_of_their_mean_size": 64.7}, "B2GP-PLYP-D3(BJ) against ωB97M-V": {"on_each_member's_sign": {"agree": 3, "disagree": 0}, "on_each_pair's_order": {"agree": 3, "disagree": 0}, "mean_difference": -0.127, "mean_absolute_difference_as_percent_of_the_mean_size": 3.0, "mean_absolute_difference_in_changes_between_members_as_percent_of_their_mean_size": 5.9}, "CCSD(T) against ωB97M-V": {"on_each_member's_sign": {"agree": 3, "disagree": 0}, "on_each_pair's_order": {"agree": 3, "disagree": 0}, "mean_difference": -0.13, "mean_absolute_difference_as_percent_of_the_mean_size": 3.1, "mean_absolute_difference_in_changes_between_members_as_percent_of_their_mean_size": 17.6}}}, {"quantity": "the threshold at 0 K of dissociative ionisation, in eV", "methods_and_checks": ["A threshold is the least energy that an electron has to bring for the parts at rest, with no barrier or resonance calculated, and a negative one means that the step gives out energy. Single points in PySCF, in a triple-zeta basis with diffuse functions (quadruple zeta for CCSD(T)), on ωB97X-D3(BJ) structures, with a shared spin–orbit shift and, unless the value is vertical, zero-point energy. A member may never have been made. Each ion has the lowest form that any start reached. Other isomers weren't searched for, and may lie lower. The check that follows covers only the members that are marked as within it. On 16 measured thresholds of dissociative ionisation (of halomethanes, three hydrides and three carbonyls), ωB97M-V is off by a mean of 0.25 eV (2.1%), which passes the limit of 3% that was set beforehand, as do its trends."], "members": [{"member": "e⁻ + BH2(tBu) → BH2⁺ + tBu + 2 e⁻ (X = H)", "ωB97M-V": 12.27, "PBE0-D3(BJ)": 12.31, "r²SCAN-D4": 12.23, "B2GP-PLYP-D3(BJ)": 12.18, "CCSD(T)": 12.31}, {"member": "e⁻ + BMe2(tBu) → BMe2⁺ + tBu + 2 e⁻ (X = Me)", "ωB97M-V": 9.89, "PBE0-D3(BJ)": 9.81, "r²SCAN-D4": 9.64, "B2GP-PLYP-D3(BJ)": 9.88, "CCSD(T)": 10.11}, {"member": "e⁻ + B(tBu)Cl2 → BCl2⁺ + tBu + 2 e⁻ (X = Cl)", "ωB97M-V": 11.4, "PBE0-D3(BJ)": 11.34, "r²SCAN-D4": 11.14, "B2GP-PLYP-D3(BJ)": 11.37, "CCSD(T)": 11.52}], "agreement": {"margin": 0.05, "all methods": {"on_each_member's_sign": {"agree": 3, "disagree": 0}, "on_each_pair's_order": {"agree": 3, "disagree": 0}}, "PBE0-D3(BJ) against ωB97M-V": {"on_each_member's_sign": {"agree": 3, "disagree": 0}, "on_each_pair's_order": {"agree": 3, "disagree": 0}, "mean_difference": -0.0333, "mean_absolute_difference_as_percent_of_the_mean_size": 0.5, "mean_absolute_difference_in_changes_between_members_as_percent_of_their_mean_size": 5.0}, "r²SCAN-D4 against ωB97M-V": {"on_each_member's_sign": {"agree": 3, "disagree": 0}, "on_each_pair's_order": {"agree": 3, "disagree": 0}, "mean_difference": -0.183, "mean_absolute_difference_as_percent_of_the_mean_size": 1.6, "mean_absolute_difference_in_changes_between_members_as_percent_of_their_mean_size": 9.2}, "B2GP-PLYP-D3(BJ) against ωB97M-V": {"on_each_member's_sign": {"agree": 3, "disagree": 0}, "on_each_pair's_order": {"agree": 3, "disagree": 0}, "mean_difference": -0.0433, "mean_absolute_difference_as_percent_of_the_mean_size": 0.4, "mean_absolute_difference_in_changes_between_members_as_percent_of_their_mean_size": 3.4}, "CCSD(T) against ωB97M-V": {"on_each_member's_sign": {"agree": 3, "disagree": 0}, "on_each_pair's_order": {"agree": 3, "disagree": 0}, "mean_difference": 0.127, "mean_absolute_difference_as_percent_of_the_mean_size": 1.1, "mean_absolute_difference_in_changes_between_members_as_percent_of_their_mean_size": 7.6}}}, {"quantity": "the threshold at 0 K of dissociative attachment, with the electron on what remains, in eV", "methods_and_checks": ["A threshold is the least energy that an electron has to bring for the parts at rest, with no barrier or resonance calculated, and a negative one means that the step gives out energy. Single points in PySCF, in a triple-zeta basis with diffuse functions (quadruple zeta for CCSD(T)), on ωB97X-D3(BJ) structures, with a shared spin–orbit shift and, unless the value is vertical, zero-point energy. A member may never have been made. Each ion has the lowest form that any start reached. Other isomers weren't searched for, and may lie lower. Thresholds of attachment aren't checked against measurements."], "members": [{"member": "e⁻ + BH2(tBu) → BH2⁻ + tBu (X = H)", "note": "The singlet of BH2⁻ lies too close to its triplet to be sure of its spin.", "ωB97M-V": 3.85, "PBE0-D3(BJ)": 3.48, "r²SCAN-D4": 3.2, "B2GP-PLYP-D3(BJ)": 3.83, "CCSD(T)": 3.84}, {"member": "e⁻ + BMe2(tBu) → BMe2⁻ + tBu (X = Me)", "ωB97M-V": 3.97, "PBE0-D3(BJ)": 3.85, "r²SCAN-D4": 3.68, "B2GP-PLYP-D3(BJ)": 3.93, "CCSD(T)": 3.87}, {"member": "e⁻ + B(tBu)Cl2 → BCl2⁻ + tBu (X = Cl)", "ωB97M-V": 2.77, "PBE0-D3(BJ)": 2.73, "r²SCAN-D4": 2.58, "B2GP-PLYP-D3(BJ)": 2.84, "CCSD(T)": 2.75}], "agreement": {"margin": 0.05, "all methods": {"on_each_member's_sign": {"agree": 3, "disagree": 0}, "on_each_pair's_order": {"agree": 2, "disagree": 0, "too_close_to_tell": 1}}, "PBE0-D3(BJ) against ωB97M-V": {"on_each_member's_sign": {"agree": 3, "disagree": 0}, "on_each_pair's_order": {"agree": 3, "disagree": 0}, "mean_difference": -0.177, "mean_absolute_difference_as_percent_of_the_mean_size": 5.0, "mean_absolute_difference_in_changes_between_members_as_percent_of_their_mean_size": 27.5}, "r²SCAN-D4 against ωB97M-V": {"on_each_member's_sign": {"agree": 3, "disagree": 0}, "on_each_pair's_order": {"agree": 3, "disagree": 0}, "mean_difference": -0.377, "mean_absolute_difference_as_percent_of_the_mean_size": 10.7, "mean_absolute_difference_in_changes_between_members_as_percent_of_their_mean_size": 38.3}, "B2GP-PLYP-D3(BJ) against ωB97M-V": {"on_each_member's_sign": {"agree": 3, "disagree": 0}, "on_each_pair's_order": {"agree": 3, "disagree": 0}, "mean_difference": 0.00333, "mean_absolute_difference_as_percent_of_the_mean_size": 1.2, "mean_absolute_difference_in_changes_between_members_as_percent_of_their_mean_size": 9.2}, "CCSD(T) against ωB97M-V": {"on_each_member's_sign": {"agree": 3, "disagree": 0}, "on_each_pair's_order": {"agree": 2, "disagree": 0, "too_close_to_tell": 1}, "mean_difference": -0.0433, "mean_absolute_difference_as_percent_of_the_mean_size": 1.2, "mean_absolute_difference_in_changes_between_members_as_percent_of_their_mean_size": 7.5}}}]}